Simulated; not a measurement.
{"formula": "CeBC", "space_group": "P2_12_12_1", "property": "Bader charges", "method": {"name": "r²SCAN, with Bader's analysis of the density", "program": "our DFT code", "known_error": "In our tests on over 100 crystals, our DFT code's and VASP's mean charges of an element differed by 0.01 e in the median, and by about 0.3 e at most, in perchlorates, where our DFT code's match a calculation with all the electrons."}, "notes": ["Sites are numbered by element in the order of the structure's list, and are given only where an element's atoms differ by 0.05 e or more.", "A Bader charge is not an oxidation state: in a salt it's usually smaller, and in an alloy it also counts how the atoms share the space.", "Our own script averages the atoms' charges, and gives any maximum of the density on a bond between two like atoms of a non-metal or metalloid to those atoms.", "Electrons between the atoms, as in an electride, count as an atom's unless the density has a maximum there.", "The remaining notes are on the crystal's structure and ground state.", "r²SCAN leaves the 4f electron of trivalent Ce at the Fermi level, which can make an insulator a metal. A partly filled 4f shell has several states in r²SCAN, and a calculation can end in one that is up to 0.1 eV per atom above the lowest.", "r²SCAN can give a metal moments that are too large, or that the real one lacks, and can choose the wrong order."], "values": {"mean_charges_e": {"Ce": 1.56, "B": 0.79, "C": -2.35}, "charges_of_unlike_sites_e": {"Ce1": 1.51, "Ce2": 1.49, "Ce3": 1.56, "Ce4": 1.63, "Ce5": 1.59, "B1": 1.16, "B2": 0.18, "B3": 1.27, "B4": 0.2, "B5": 1.14, "C1": -2.46, "C2": -2.48, "C3": -2.18, "C4": -2.48, "C5": -2.14}, "mean_basin_volumes_Å3": {"Ce": 19.4, "B": 7.6, "C": 16.0}}, "structure": {"cell": {"a": 8.43, "b": 8.422, "c": 12.114}, "sites": [["Ce", "4a", 0.0532, 0.0972, 0.1393], ["Ce", "4a", 0.059, 0.6992, 0.6348], ["Ce", "4a", 0.1601, 0.5926, 0.9052], ["Ce", "4a", 0.1573, 0.9895, 0.4156], ["Ce", "4a", 0.2451, 0.2895, 0.6692], ["B", "4a", 0.0239, 0.8925, 0.9582], ["B", "4a", 0.0605, 0.2947, 0.322], ["B", "4a", 0.1054, 0.9794, 0.7383], ["B", "4a", 0.1218, 0.3987, 0.2156], ["B", "4a", 0.1832, 0.303, 0.9926], ["C", "4a", 0.0255, 0.3024, 0.4419], ["C", "4a", 0.0575, 0.8868, 0.8374], ["C", "4a", 0.1439, 0.995, 0.6204], ["C", "4a", 0.1519, 0.3986, 0.0946], ["C", "4a", 0.2508, 0.3033, 0.8796]], "relaxed_in": "r²SCAN", "starting_structure": "a calculated one from the Materials Project"}, "ground_state": {"method": "r²SCAN", "program": "our DFT code", "energy_above_hull_meV_per_atom": 57, "magnetic_order": "antiferromagnetic"}, "run_times": {"this_property": ["Our DFT code, r²SCAN single point with Bader charges, with its SCF unconverged (60 atoms, 100 k-points, spin-polarised): 49 min on 16 vCPUs (AMD EPYC).", "Our DFT code, r²SCAN single point with Bader charges (60 atoms, 100 k-points, spin-polarised): 1.8 h on 32 vCPUs (Intel Xeon).", "Together these used 71 vCPU-hours."]}}